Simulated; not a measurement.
{"defect": "a vacancy of O", "place": "8.0 Å from the electrode's outer plane at interface 2, in the amorphous SiO₂", "stack": "amorphous SiO₂ between W(110) electrodes with 1.8 more O per nm²", "series": ["A vacancy of O, in a stack of amorphous SiO₂ between W(110) electrodes with 1.8 more O per nm², by its depth"], "model": "The clean cell has 210 atoms and an area of 114 Å², with sides of 10.4 and 11.0 Å. It repeats the electrode and the oxide with no vacuum, so it's a shorted capacitor with two interfaces, whose outer planes of metal are 19.6 Å apart. The electrode is 5 atomic planes of bcc W(110). It has r²SCAN's lattice. The oxide has 2 O atoms beyond its formula for each interface. The learned potential PET-MAD melted the oxide and cooled it over 19 ps to its bulk's density, with springs that kept the electrode whole, the silica fully bonded and the layers from mixing. r²SCAN took the lowest of 2 such stacks, tried 28 local disturbances on it (none of the last round lowered it by over 0.06 eV), and relaxed its atoms and period. It is one model, and a real interface has many structures. A barrier comes from a straight line through the oxide's inner potentials, extended towards the metal, though in a glass they can bend. ", "method": "Plane-wave PAW DFT, with waves that fade out about a cutoff of 510 eV and end at 561, a shifted 2×2×1 k-mesh and 0.2 eV of Gaussian smearing, extrapolated to none. The meta-GGA r²SCAN and the screened hybrid HSE06 each relaxed all the atoms, and the meta-GGA LAK is a single point on r²SCAN's structures. Each functional's last run had a search for lower electronic states, and a free spin unless a note says otherwise. A hybrid gives the oxide the widest gap of these, and is the least suited to the metal. The learned potential PET-MAD relaxed 15 starts at this site. r²SCAN relaxed 4 of the resulting forms and the unrelaxed site, and then the lowest with its ions moved as for a higher and a lower charge. HSE06 began from r²SCAN's lowest, from any near rival of another charge, from the unrelaxed site, and with those moves if a level lay near the Fermi level. Before r²SCAN's lowest form was chosen, another learned potential relaxed 64 distortions of the best so far, which gave no new form to try. The lattice is the clean stack's. Every formation energy includes r²SCAN's step to a 4×4×1 mesh, which is +0.04 eV. The oxide's band edges are its bulk's in the same functional, lined up by the potential at its inner atoms. A glass's lie in the tails of its bands. The cell is neutral, so any charge on the defect comes from the electrodes, whose Fermi level sets it. Every value is for this cell's 8.8 × 10¹³ defects per cm², with no correction to a lone defect. Inside the oxide that density favours smaller charges, lowers a positive defect's levels and raises a negative one's. No value has vibrations or temperature.", "known_errors": "Against 10 measured barriers for electrons, in stacks with stoichiometric interfaces, HSE06 was 1.34 eV off on average (42% of their size), mostly too low. That failed our check, as it did no better between like cases than predicting no change. Against 8 measured barriers for electrons, in stacks with oxidised interfaces, HSE06 was 0.80 eV off on average (25% of their size), mostly too low. That failed our check, as it did no better between like cases than predicting no change. A defect's shift of the barrier had the measured sign in 9 of 9 cases in HSE06, as a median over sites, though 7 of those medians were under 0.1 eV. No formation energy or size of a shift was checked. Where this model's barriers differ from a real gate's, a defect inside the oxide can take another charge there, and its energy differs by about its charge times that. In r²SCAN, doubling the cell's area (at one k-point) lowered the formation energies of charged defects inside the oxide by 0.07 to 0.21 eV in HfO₂ (four cases, averaging 3.5% of their mean size) and by 0.4 to 0.5 eV in SiO₂ (three, 23%). It moved two in amorphous Al₂O₃ by −0.1 and +0.7 eV, the second of which had rebuilt the small cell's glass, and two at an interface by up to 0.06 eV. A harder search, from other random starts, agreed within 0.02 eV in 22 of 23 sampled cases, and lowered one O vacancy in a glass by 1.4 eV (23%). Both used only PET-MAD. Further starts from another learned potential lowered 5 of 50 cases by over 0.1 eV, by a median of 0.4 eV (19%) and up to 4.8, and the method says whether this case had those. No search annealed, so a lower form can still be missed, above all in a glass.", "notes": ["In HSE06 and r²SCAN the bonding also changed over 5 Å from the defect (W71–O155), which is particular to this model, and the bands' shifts include that dipole."], "conventions": "A formation energy exchanges atoms with O₂ molecules. Edges and peaks count from the Fermi level, and the near atoms' places from the defect, with z rising through the oxide from interface 1 to 2. The barrier runs from the Fermi level to the oxide's conduction edge, and HSE06's is for its own relaxed stack. The bands' shift fades towards a far electrode because the two are shorted. A peak is one in the density of Kohn–Sham states on the oxide's atoms near the defect, between −5 and +2.8 eV, and isn't a charge transition level. An orbital of both spins that lay wholly on those atoms would count as two states. The defect's charge state counts from the clean site, and is inferred from the count of electrons, the spin and the electrode's gain of Bader electrons, where those agree. Other charge states are given if they were found within 0.7 eV in r²SCAN, or 0.35 in HSE06. The electrode's gain is a tenth to four fifths of the charge, since the oxide's polarisation offsets part of it, and its outer layer can take part. The energy of moving this site's O atom elsewhere is the vacancy's formation energy plus that of the O in its new place, in a separate cell with r²SCAN's structure, so the two don't interact. A negative scavenging energy means that the electrode's interior would take it. An O that is added at the interface often takes another's site and pushes that one along it or into the oxide, so its energy depends on this model's structure.", "the_site_in_the_clean_stack_in_r²SCAN": [{"atom": "O186", "bonds_angstrom": ["Si 1.62", "Si 1.63"], "bader_charge": -1.68}], "formation_energy_eV": {"HSE06": 5.7, "LAK": 5.8, "r²SCAN": 5.86}, "inferred_charge_state": {"HSE06": "0", "LAK": "0", "r²SCAN": "0"}, "scavenging_energies_eV": {"between the electrode's inner atoms": {"HSE06": 6.56, "LAK": 6.51, "r²SCAN": 6.27}}, "moving_its_O_to_the_nearer_interface_eV": {"HSE06": 1.9, "LAK": 1.75, "r²SCAN": 1.74}, "electron_barrier_of_the_clean_interface_eV": {"HSE06": 2.84, "LAK": 2.33, "r²SCAN": 2.57}, "agreement_of_the_functionals": {"formation_energy": "the same sign in all, with a spread of 0.16 eV, or 3% of its mean size"}, "relaxed_structure": {"HSE06": {"bonds_angstrom": {"Si178": {"O169": 1.63, "O91": 1.64, "O84": 1.65, "Si172": 2.46}, "Si172": {"O173": 1.61, "O82": 1.62, "O158": 1.65, "Si178": 2.46}}, "distances_across_the_vacancy_angstrom": {"Si178–Si172": {"now": 2.46, "clean": 2.98}}, "new_bonds_between_host_atoms_angstrom": {"Si172–Si178": 2.46}, "broken_bonds_angstrom": {"W71–O155": 3.19}, "largest_move_of_a_host_atom_angstrom": {"within 5 Å": 0.38, "beyond": 0.64}, "near_atoms_angstrom": {"Si172": [-0.55, -0.39, -1.16], "Si178": [1.45, -0.02, 0.22], "O173": [-1.45, 0.84, -1.69], "O82": [-1.57, -1.62, -0.88], "O91": [1.96, 1.53, 0.22], "O169": [1.75, -0.54, 1.73], "O158": [0.39, -0.83, -2.43], "O84": [2.38, -0.97, -0.77], "O100": [-1.58, -1.41, 2.08], "O130": [-2.09, 1.1, 1.79], "Si115": [1.73, -1.68, -2.07], "O117": [-0.72, 3.17, -0.98], "Si96": [-1.19, 2.32, -2.28], "Si129": [-2.15, -0.13, 2.86], "O126": [0.16, -3.35, 1.53], "O136": [1.26, -3.19, -1.73], "Si119": [2.83, 2.64, -0.57]}}, "r²SCAN": {"bonds_angstrom": {"Si178": {"O169": 1.63, "O91": 1.64, "O84": 1.66, "Si172": 2.46}, "Si172": {"O173": 1.62, "O82": 1.63, "O158": 1.65, "Si178": 2.46}}, "distances_across_the_vacancy_angstrom": {"Si178–Si172": {"now": 2.46, "clean": 2.98}}, "new_bonds_between_host_atoms_angstrom": {"Si172–Si178": 2.46}, "broken_bonds_angstrom": {"W71–O155": 3.2}, "largest_move_of_a_host_atom_angstrom": {"within 5 Å": 0.37, "beyond": 0.67}}}, "electrons": {"HSE06": {"oxide_edges_nearest_the_defect_in_the_clean_stack_eV": {"valence": -4.66, "conduction": 2.82}, "those_edges_as_the_layer_of_defects_shifts_them_eV": {"valence": -4.64, "conduction": 2.83}, "peaks_that_it_adds_in_that_gap": [{"eV": -3.76, "state": "filled", "states_on_the_near_atoms": 1.9, "mostly_on": ["Si178", "Si172", "O158", "O84"]}], "bader_electrons_gained_by_the_electrode": 0.06, "bader_charges": {"Si178": 2.49, "Si172": 2.54}, "their_changes_from_the_clean_stack": {"Si178": -0.85, "Si172": -0.79}, "spin_on_the_near_atoms_muB": 0.0, "shift_of_the_oxide's_bands_eV_by_distance_from_that_interface": {"4 Å": 0.0, "7 Å": 0.01, "11 Å": 0.07, "14 Å": 0.06, "16 Å": 0.06}}, "LAK": {"oxide_edges_nearest_the_defect_in_the_clean_stack_eV": {"valence": -3.91, "conduction": 2.31}, "those_edges_as_the_layer_of_defects_shifts_them_eV": {"valence": -3.89, "conduction": 2.33}, "peaks_that_it_adds_in_that_gap": [{"eV": -3.32, "state": "filled", "states_on_the_near_atoms": 1.9, "mostly_on": ["Si178", "Si172", "O84", "O158"]}], "bader_electrons_gained_by_the_electrode": 0.05, "bader_charges": {"Si178": 2.52, "Si172": 2.57}, "their_changes_from_the_clean_stack": {"Si178": -0.87, "Si172": -0.82}, "spin_on_the_near_atoms_muB": 0.0, "shift_of_the_oxide's_bands_eV_by_distance_from_that_interface": {"4 Å": 0.0, "7 Å": 0.01, "11 Å": 0.07, "14 Å": 0.06, "16 Å": 0.05}}, "r²SCAN": {"oxide_edges_nearest_the_defect_in_the_clean_stack_eV": {"valence": -3.82, "conduction": 2.55}, "those_edges_as_the_layer_of_defects_shifts_them_eV": {"valence": -3.8, "conduction": 2.57}, "peaks_that_it_adds_in_that_gap": [{"eV": -3.2, "state": "filled", "states_on_the_near_atoms": 1.9, "mostly_on": ["Si178", "Si172", "O84", "O158"]}], "bader_electrons_gained_by_the_electrode": 0.07, "bader_charges": {"Si178": 2.5, "Si172": 2.55}, "their_changes_from_the_clean_stack": {"Si178": -0.86, "Si172": -0.81}, "spin_on_the_near_atoms_muB": 0.0, "shift_of_the_oxide's_bands_eV_by_distance_from_that_interface": {"4 Å": 0.0, "7 Å": 0.01, "11 Å": 0.06, "14 Å": 0.06, "16 Å": 0.05}}}, "run_times": ["search of the defect's forms with the learned potential PET-MAD, 3 runs (209 to 211 atoms): 185 to 385 s each on 16 vCPUs (AMD EPYC, Intel Xeon).", "relaxation with r²SCAN, 20 runs (210 to 211 atoms): 64 to 659 s each on 16 vCPUs (AMD EPYC, Intel Xeon, Intel Xeon 6975P-C).", "single point with r²SCAN, 8 runs (209 to 211 atoms): 150 to 846 s each on 32 vCPUs (AMD EPYC, AMD EPYC 9755, Intel Xeon).", "relaxation with r²SCAN, 7 runs (209 atoms): 450 to 1,293 s each on 32 vCPUs (AMD EPYC, AMD EPYC 9755, Intel Xeon).", "relaxations with a learned potential, and not DFT, 3 runs (209 to 211 atoms): 5 to 12 s each on one shared H100.", "single point with HSE06, 4 runs (210 to 211 atoms): 118 to 147 s each on one H200.", "relaxation with HSE06 (210 atoms): 37 s on one H200.", "relaxation with HSE06, 2 runs (209 atoms): 1,119 to 1,581 s each on 60 vCPUs (AMD EPYC).", "single point with HSE06 (209 atoms): 144 s on one H100.", "relaxation with HSE06 (210 atoms): 36 s on one H100.", "single point with LAK, 4 runs (209 to 211 atoms): 445 to 1,400 s each on 32 vCPUs (AMD EPYC, AMD EPYC 9755).", "survey of an interstitial's places with the learned potential PET-MAD, 2 runs (211 atoms): 128 to 129 s each on 16 vCPUs (Intel Xeon).", "single point with PBEsol, 3 runs (210 to 211 atoms): 182 to 268 s each on 32 vCPUs (AMD EPYC)."]}